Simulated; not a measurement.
{"formula": "Zn2V3O8", "space_group": "R-3m", "property": "lattice thermal conductivity", "of": {"temperature_K": 300}, "method": {"name": "harmonic phonons by finite displacements in r²SCAN+U", "program": "Our DFT code for the forces and phonopy 4.13 for the interpolation, with our own scripts for the force constants and sums", "known_error": "In our tests of r²SCAN, 11 of 136 crystals with a measured structure had an imaginary mode, and in 7 crystals whose lowest mode was at 20i to 73i cm⁻¹, VASP's lay within 9 cm⁻¹ of it."}, "notes": ["The remaining notes are on the crystal's structure and ground state.", "r²SCAN+U can choose the wrong magnetic order, or give one to a crystal that really has none.", "A U can give moments to a compound with one d electron that really has none, as it does the metal SrVO₃, and VO₂, whose ions really pair."], "caution": "Some of these results are doubtful; see the notes after them.", "values": {"conductivity_W_per_m_K": null}, "structure": {"cell": {"a": 5.85, "c": 14.28}, "sites": [["Zn", "6c", 0, 0, 0.3809], ["V", "9d", 0.5, 0, 0.5], ["O", "6c", 0, 0, 0.2434], ["O", "18h", 0.1561, 0.8439, 0.0989]], "relaxed_in": "r²SCAN+U (U = 1 eV on V)", "starting_structure": "a calculated one from the Alexandria database"}, "ground_state": {"method": "r²SCAN+U", "program": "our DFT code", "energy_above_hull_meV_per_atom": 68, "magnetic_order": "antiferromagnetic"}, "notes_on_the_results": {"notes": ["No conductivity was calculated, since the Boltzmann equation needs every phonon to be real.", "There are imaginary modes at 4 of the 4 wavevectors that were calculated. The lowest calculated mode is 443i cm⁻¹ at Γ. It has 100% of its kinetic energy on O, and moves the atoms mostly perpendicular to c. O moves furthest. So the crystal, as calculated, would distort at 0 K.", "In a magnet with a gap, an imaginary mode of over half the spectrum's highest frequency may mean that the electrons' calculated state is itself unstable, or nearly so, to another order of charges or orbitals. Its size may then be far off, and it needn't show that the real crystal distorts.", "The remaining notes are on the crystal's structure and ground state.", "Another structure of this formula, one from the Materials Project in space group P31c, lies 40 meV per atom below the crystal."]}, "run_times": {"this_property": ["Our DFT code, r²SCAN+U single point, 43 runs (spin-polarised): from 13 s (26 atoms, 108 k-points) to 1.7 min (52 atoms, 54 k-points) on 16 vCPUs (AMD EPYC), summing to 48 min.", "Our DFT code, PBEsol+U single point, 2 runs (26 atoms, 32 k-points, spin-polarised): 8 to 10 s each on 4 vCPUs (AMD EPYC).", "Our DFT code, PBEsol+U single point (26 atoms, 196 k-points, spin-polarised): 11 s on 16 vCPUs (AMD EPYC).", "Our DFT code, PBEsol+U search for the lowest filling of the orbitals (26 atoms, 16 k-points, spin-polarised, light settings): 40 s on 4 vCPUs (AMD EPYC).", "Our DFT code, PBEsol+U relaxation (26 atoms, 32 k-points, spin-polarised, 5 steps): 11 s on 16 vCPUs (AMD EPYC).", "Our DFT code, PBEsol+U single point with band energies, 3 runs (26 atoms, 196 k-points, spin-polarised): from 11 s (bands at 8 k-points) to 20 s (bands at 40 k-points) on 16 vCPUs (AMD EPYC), summing to 43 s.", "Our DFT code, PBEsol+U DFPT permittivity and Born charges with their ground state (26 atoms, 108 k-points, further k-points of its own for the field's response, spin-polarised): 49 s on 16 vCPUs (AMD EPYC).", "phonopy, phonon spectrum and thermal properties from given force constants (13 atoms): 3 s on 4 vCPUs (AMD EPYC).", "phonopy, phonon density of states from given force constants (13 atoms): 2 s on 4 vCPUs (AMD EPYC).", "Together these used 13 vCPU-hours."]}}